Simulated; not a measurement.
{"formula": "RuTa3Se8", "space_group": "Imm2", "property": "band gap", "method": {"name": "HSE06, without phonons or spin–orbit coupling", "program": "dft", "known_error": "In our tests HSE06 left no gap in two magnets that are measured to have one of about 1 eV or more."}, "notes": ["The calculation keeps the crystal's symmetry, so it could miss a gap that needs orbitals or charges to order, or atoms to pair.", "Spin–orbit coupling, which is left out, can open a gap in a partly filled 4d or 5d shell.", "An atomic sphere holds only a third to three quarters of a 4d or 5d ion's spin.", "The remaining notes are on the crystal's structure and ground state.", "The magnetic orders were compared without spin–orbit coupling, which is strong on Ta, and can change which is lowest.", "r²SCAN+rVV10 can give a metal moments that are too large, or that the real one lacks, and can choose the wrong order."], "values": {"band_gap_eV": 0.0, "sizes_of_the_largest_moments_within_atomic_spheres_μB": {"Ta": 0.4}}, "structure": {"cell": {"a": 3.459, "b": 25.609, "c": 5.857}, "sites": [["Ru", "2a", 0, 0, 0], ["Ta", "2b", 0, 0.5, 0.0115], ["Ta", "4d", 0, 0.2503, 0.993], ["Se", "4d", 0, 0.0647, 0.6769], ["Se", "4d", 0, 0.1842, 0.3269], ["Se", "4d", 0, 0.3148, 0.3286], ["Se", "4d", 0, 0.4394, 0.663]], "relaxed_in": "r²SCAN+rVV10", "starting_structure": "a calculated one, made by putting other elements into a structure from the Materials Project or the Crystallography Open Database and relaxing it with the learned potential PET-OMat"}, "ground_state": {"method": "r²SCAN+rVV10", "program": "dft", "energy_above_hull_meV_per_atom": 24, "band_gap_eV": 0.0, "band_gap_with_spin_orbit_eV": 0.0, "magnetic_order": "antiferromagnetic"}, "notes_on_the_results": {"notes": ["The remaining notes are on the crystal's structure and ground state.", "Spin–orbit coupling takes the ground state's density of states at the Fermi level from 0.30 to 0.21 per eV per atom."]}, "run_times": {"this_property": ["HSE06 single point with band energies, 2 runs (24 atoms, 40 k-points, bands at 8 k-points, spin-polarised): 3.2 to 3.9 min each on 32 vCPUs.", "PBEsol+U single point, 5 runs (24 atoms, 10 k-points, spin-polarised): 27 to 51 s each on 4 vCPUs, summing to 3.0 min.", "PBEsol+U search for the lowest filling of the orbitals (24 atoms, 10 k-points, spin-polarised, light settings): 87 s on 4 vCPUs (AMD EPYC 9R45).", "Together these used 4.1 vCPU-hours."]}}